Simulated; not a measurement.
{"film": "amorphous In–Ga–Zn oxide (In:Ga:Zn = 1:3:6)", "defect": "one added H", "method": "Plane-wave PAW DFT in VASP 6.6.1, with the potentials In_d, Ga_d_GW, Zn, O and H, at 450 eV, in a periodic amorphous cell of about 72 metal atoms, made self-consistent at the one k-point (¼, ¼, ¼). Each run begins with a rough one in PBEsol, which in a charged cell gives a BRMIX warning, as it starts from neutral atoms. Every run is a single point at a structure that r²SCAN relaxed in our DFT code, in a cell that a learned potential had quenched. A defect's structure is a minimum from a search about one site. It needn't be the lowest there, nor its charge the stable one. The cell has one defect for about 100 O, and a uniform background cancels any charge. Its O are matched to the perfect film's by the least movement, which also names any vacant site, and a distance from the defect is from the nearest of that site and its H. The O K edge is the absorption of X-rays by one O's 1s electron, in the dipole approximation, as the mean of three polarisations. The cell is made self-consistent, without spin, with a whole 1s electron or half of one taken from that O and from the cell, in the meta-GGA r²SCAN or LAK. With that density held, the empty levels are found at four special k-points. A line's energy is its level, plus the cost in total energy of the whole hole in the same functional, plus one constant for each method, which puts crystalline ZnO's highest peak at 537.6 eV, the median of seven published spectra, which span 1.1 eV. Lines are Gaussians, 1 eV wide at half height, and there are no vibrations or excitations of a second electron. Everything is for 528 to 548 eV. The edge is where the cross-section first reaches 0.25 Mb, the mean energy is weighted by it, and a peak is a maximum that stands out by 3% of the highest. An initial-state shift is the depth of r²SCAN's 1s level with no hole, less the mean in the perfect cell. For that, the levels of the half of the atoms that lie furthest from the defect are aligned with the perfect cell's. The O is the hydroxyl's, or at a vacancy the one within 4 Å whose level the vacancy changes most, up or down. It's compared with the O at the same site of the perfect film. A film's spectrum would be the mean over all its O. The initial-state shifts aren't corrected for the charged defect's periodic images or background. In, Ga and Zn count as bonded to O within 2.65, 2.35 and 2.5 Å, and to H within 2.45, 2.2 and 2.25, and H to O within 1.3.", "film's_making": "The film is modelled by 8 cubic, periodic and stoichiometric cells of 154 atoms, with no surface and no hydrogen of their own. A learned potential cooled each from a melt, at 10 K/ps from 1,900 to 700 K, at no pressure. r²SCAN relaxed the cells to zero pressure, though a cube keeps a shear stress of about 1 GPa, and aged them: it put a vacancy (neutral, and +2) or a proton at each O, or a hydride beside each metal atom, relaxed, undid that and relaxed again, and kept any form that was over 0.04 eV lower with no O–O or metal–metal bond. A wider search can still find lower ones. A sputtered or ALD film isn't made so, and its structure may differ.", "known_errors": "At three sites in r²SCAN with a whole hole, a 3×3×3 mesh in place of the four k-points changed the cross-section by 1% on average, and moved the edge and peaks by at most 0.1 eV, though a faint peak can come or go. No larger cell was tried, and no second code has repeated a spectrum.", "lab_check": "Six measured peaks of crystalline β-Ga₂O₃, In₂O₃ and Mg(OH)₂ were compared with our nearest ones. On the scale that we had fixed beforehand, from the highest peaks of ZnO and MgO, r²SCAN's with a whole hole were 1.0 eV off on average, or 30% of the peaks' spacing, which misses our bar of 15%. That matched different peaks of MgO, so after seeing the spectra we set the scale here on ZnO alone. On it the miss is 0.5 eV (15%) with a whole hole in either functional, which is no fresh test. Half a hole does as well on the oxides, but gives no separate first peak in the hydroxide. The heights weren't checked, and we found no measured spectrum of a film like these or of a defect.", "series": "O K edges: added H atoms in amorphous In–Ga–Zn oxide (In:Ga:Zn = 1:3:6)", "cell": {"name": "cell 2, site 80", "atoms_with_no_defect": "In7 Ga21 Zn42 O84", "side_Å": 12.38, "film's_density_g/cm³": 5.44}, "charge": "+1", "hydrogen_is": "a hydroxyl", "atoms_within_4_Å_of_the_defect_or_described_below,_by_their_numbers_in_this_cell,_xyz_in_Å": "H 154: 0.00 0.00 0.00; O 77: 0.31 -0.94 0.18; O 111: -0.21 1.55 -0.74; Zn 44: 0.38 -1.52 -1.85; Zn 56: 2.16 -0.68 0.97; O 142: -2.62 0.00 -0.29; Zn 28: -1.84 0.97 -1.72; Ga 20: -0.65 2.75 0.55; In 2: -0.62 -2.04 1.95; O 148: -0.95 -0.44 -2.77; Zn 55: 0.83 1.56 -2.49; Zn 68: -2.39 -1.84 -0.59; O 72: -0.67 2.12 2.34; O 76: 1.91 -0.04 -2.62; O 89: 2.35 0.90 2.09; O 70: -0.80 -0.44 3.26; O 115: -1.16 -3.01 -1.59; Zn 62: 0.90 1.08 3.34; Zn 32: 2.43 2.53 1.02; Zn 53: -2.25 0.97 2.72; O 80: 1.97 -2.14 2.31; O 87: 3.67 -0.87 -0.20; O 95: -2.59 -2.47 1.27; Zn 36: 3.50 0.55 -1.60; O 75: 0.89 3.81 0.58; O 137: 0.05 -3.82 1.14", "O": "atom 77", "is": "a hydroxyl's O", "neighbours_(and_how_many_O_each_metal_has)": "Zn at 2.03 Å (4 O), Zn at 2.11 Å (5 O), In at 2.28 Å (5 O); H at 1.002 Å", "from_the_defect_Å": 1.0, "in_the_perfect_film": "Zn at 1.92 Å (4 O), Zn at 1.94 Å (5 O), In at 2.08 Å (5 O)", "moved_from_there_Å": 0.15, "initial-state_shift_in_r²SCAN_eV": 1.02, "of_which_the_change_from_the_perfect_film_eV": 1.7, "absorption_in_the_perfect_film": {"cross-section_in_Mb_at_every_0.5_eV_from_528_eV": {"r²SCAN, whole hole": "0.00 0.00 0.00 0.00 0.03 0.09 0.16 0.26 0.38 0.48 0.55 0.66 0.82 0.99 1.10 1.06 0.97 0.89 0.79 0.67 0.60 0.57 0.53 0.47 0.40 0.40 0.43 0.42 0.37 0.35 0.34 0.31 0.27 0.25 0.27 0.33 0.34 0.33 0.35 0.39 0.43", "r²SCAN, half a hole": "0.00 0.00 0.00 0.02 0.07 0.13 0.21 0.30 0.37 0.43 0.49 0.60 0.74 0.93 1.07 1.13 1.18 1.21 1.10 0.94 0.81 0.75 0.68 0.58 0.54 0.56 0.56 0.49 0.46 0.45 0.41 0.36 0.30 0.31 0.36 0.36 0.35 0.36 0.40 0.44 0.45", "LAK, whole hole": "0.00 0.00 0.00 0.01 0.04 0.09 0.16 0.26 0.38 0.48 0.57 0.71 0.87 1.01 1.07 1.01 0.93 0.87 0.77 0.64 0.58 0.55 0.51 0.44 0.38 0.38 0.41 0.40 0.35 0.34 0.33 0.29 0.26 0.24 0.26 0.32 0.33 0.33 0.35 0.39 0.42"}, "peaks_in_eV_(and_Mb)": {"r²SCAN, whole hole": "535.1 (1.10), 541.1 (0.43)", "r²SCAN, half a hole": "536.4 (1.21)", "LAK, whole hole": "534.9 (1.07), 541.1 (0.41)"}, "edge_eV": {"r²SCAN, whole hole": 531.46, "r²SCAN, half a hole": 531.22, "LAK, whole hole": 531.47}, "mean_energy_eV": {"r²SCAN, whole hole": 538.18, "r²SCAN, half a hole": 538.38, "LAK, whole hole": 538.12}}, "absorption_with_the_defect": {"cross-section_in_Mb_at_every_0.5_eV_from_528_eV": {"r²SCAN, whole hole": "0.00 0.00 0.00 0.00 0.00 0.00 0.00 0.00 0.01 0.05 0.11 0.22 0.36 0.50 0.63 0.82 1.05 1.18 1.14 1.15 1.41 1.58 1.55 1.18 0.73 0.50 0.42 0.38 0.35 0.35 0.39 0.38 0.34 0.33 0.32 0.27 0.24 0.24 0.28 0.34 0.36", "r²SCAN, half a hole": "0.00 0.00 0.00 0.00 0.00 0.00 0.00 0.01 0.04 0.09 0.16 0.24 0.32 0.40 0.48 0.64 0.86 1.07 1.13 1.09 1.09 1.12 1.23 1.42 1.45 1.21 0.93 0.71 0.58 0.57 0.56 0.49 0.46 0.47 0.40 0.34 0.31 0.32 0.37 0.40 0.40", "LAK, whole hole": "0.00 0.00 0.00 0.00 0.00 0.00 0.00 0.00 0.01 0.04 0.09 0.20 0.34 0.49 0.63 0.85 1.08 1.18 1.14 1.16 1.44 1.56 1.46 1.14 0.72 0.49 0.41 0.38 0.34 0.33 0.36 0.38 0.35 0.32 0.32 0.28 0.24 0.24 0.26 0.32 0.36"}, "peaks_in_eV_(and_Mb)": {"r²SCAN, whole hole": "536.6 (1.18), 538.7 (1.60), 543.2 (0.39)", "r²SCAN, half a hole": "539.8 (1.48)", "LAK, whole hole": "536.5 (1.18), 538.4 (1.56), 543.3 (0.38)"}, "edge_eV": {"r²SCAN, whole hole": 533.6, "r²SCAN, half a hole": 533.58, "LAK, whole hole": 533.7}, "mean_energy_eV": {"r²SCAN, whole hole": 539.15, "r²SCAN, half a hole": 539.78, "LAK, whole hole": 539.14}}, "change_from_the_perfect_film_eV": {"edge": {"r²SCAN, whole hole": 2.14, "r²SCAN, half a hole": 2.36, "LAK, whole hole": 2.23}, "mean energy": {"r²SCAN, whole hole": 0.97, "r²SCAN, half a hole": 1.41, "LAK, whole hole": 1.02}}, "run_times": ["r²SCAN ground state, with core levels and field gradients, in VASP, 2 runs (154 to 155 atoms): 357 to 486 s each on 16 vCPUs (Intel Xeon).", "r²SCAN single point with a core hole, and its absorption at that density, in VASP, 2 runs (154 to 155 atoms): 1,460 to 1,713 s each on 16 vCPUs (AMD EPYC, Intel Xeon).", "r²SCAN single point with half a core hole, and its absorption at that density, in VASP, 2 runs (154 to 155 atoms): 1,464 to 1,899 s each on 16 vCPUs (AMD EPYC).", "LAK single point with a core hole, and its absorption at that density, in VASP, 2 runs (154 to 155 atoms): 1,026 to 1,691 s each on 16 vCPUs (AMD EPYC).", "LAK ground state, with core levels and field gradients, in VASP, 2 runs (154 to 155 atoms): 586 to 681 s each on 16 vCPUs (AMD EPYC, Intel Xeon)."]}